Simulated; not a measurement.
{"material": "amorphous As₂₅Se₆₀Te₁₅", "nominal_atomic_percent": {"As": 25.0, "Se": 60.0, "Te": 15.0}, "how_its_cells_were_made": "A learned potential (a NEP) cooled 6 melts of about 100 atoms (starting temperature 1200 K) at 0.7 K/ps, under 0.3 GPa, and another, PET-MAD, annealed them. VASP, in r²SCAN+rVV10 without spin, then relaxed each glass's atoms and volume at 0 K. The melts were cooled under a load, which was chosen to bring six trial glasses near their measured densities. So fast a quench leaves more disorder than a real glass has, and the composition may really crystallise or unmix.", "cell": "Number 1 of 6. One cell's values scatter about the glass's.", "atoms_in_the_cell": {"As": 24, "Se": 59, "Te": 15}, "structure": {"method": "A learned potential's quench, last relaxed in r²SCAN+rVV10 by our DFT code.", "cubic_cell_side_angstrom": 14.497, "positions_angstrom": {"As": [[7.44, 11.09, 2.85], [3.06, 8.13, 6.3], [8.72, 3.28, 7.97], [6.96, 4.54, 4.8], [10.37, 11.0, 5.19], [8.34, 12.0, 10.91], [2.83, 11.23, 8.12], [1.97, 14.25, 6.87], [12.58, 14.47, 5.02], [9.75, 7.22, 5.35], [12.42, 4.37, 13.34], [5.03, 14.16, 2.52], [13.13, 2.32, 8.31], [3.62, 13.33, 13.94], [8.36, 8.71, 9.81], [13.34, 6.47, 6.22], [9.85, 9.09, 2.37], [0.41, 8.21, 3.72], [2.34, 11.11, 2.18], [0.28, 2.16, 11.83], [10.64, 0.8, 10.09], [10.69, 1.58, 14.12], [12.96, 11.9, 14.35], [6.73, 5.96, 10.41]], "Se": [[6.92, 2.78, 6.41], [8.58, 10.88, 8.77], [4.57, 4.87, 10.44], [11.59, 3.02, 10.12], [2.54, 1.88, 12.58], [9.02, 3.38, 14.04], [10.76, 12.15, 13.3], [12.04, 11.3, 6.91], [0.85, 9.23, 1.59], [4.75, 7.82, 13.39], [2.98, 1.99, 6.81], [12.54, 12.18, 2.21], [4.53, 9.94, 6.91], [12.65, 9.03, 4.05], [1.36, 9.65, 5.36], [9.32, 12.98, 6.19], [1.36, 13.16, 3.21], [13.69, 5.43, 8.38], [3.16, 6.23, 13.99], [12.0, 12.0, 11.33], [8.51, 10.33, 0.83], [5.97, 12.29, 10.67], [8.45, 3.0, 11.82], [11.22, 7.03, 7.23], [3.94, 13.36, 8.05], [9.5, 6.81, 1.72], [7.94, 14.06, 0.15], [8.35, 9.79, 11.97], [2.24, 7.8, 8.55], [10.67, 3.36, 6.5], [1.98, 11.54, 14.33], [13.27, 14.05, 11.5], [4.08, 8.48, 2.7], [13.66, 14.14, 13.87], [12.74, 4.92, 4.45], [3.22, 10.71, 10.45], [0.83, 2.21, 9.46], [12.8, 0.04, 2.58], [12.16, 9.2, 1.68], [8.78, 3.91, 3.32], [3.06, 14.21, 11.77], [8.69, 0.96, 8.59], [14.36, 1.47, 5.52], [6.9, 0.18, 3.87], [3.2, 3.0, 1.32], [12.58, 6.38, 0.13], [7.15, 6.97, 1.95], [12.36, 0.01, 8.52], [7.82, 6.21, 6.39], [6.04, 8.08, 9.52], [12.35, 2.91, 0.78], [9.84, 0.23, 1.43], [2.96, 13.09, 4.99], [6.4, 1.72, 11.92], [5.36, 11.78, 1.95], [13.63, 12.28, 5.48], [0.27, 4.41, 12.68], [8.81, 9.35, 6.07], [6.12, 0.94, 0.73]], "Te": [[6.81, 13.07, 5.87], [0.4, 8.4, 11.94], [3.64, 2.29, 4.38], [5.62, 11.76, 13.15], [9.96, 2.0, 4.5], [5.49, 2.59, 9.76], [6.26, 8.65, 3.82], [10.97, 7.82, 13.22], [6.95, 6.61, 12.99], [0.58, 5.17, 3.35], [0.77, 11.0, 11.04], [1.19, 2.33, 3.06], [1.73, 5.32, 8.64], [12.49, 7.75, 10.9], [3.7, 5.49, 1.94]]}}, "density": {"method": "The volume that VASP's r²SCAN+rVV10 gave after the learned potential's quench.", "known_error": "It was about 4% under the measured density in 32 chalcogenide glasses and films.", "g_per_cm3": 4.56}, "thermal_conductivity": {"method": "Calculated by the harmonic theory of Allen and Feldman, in r²SCAN+rVV10 without spin, by our plane-wave PAW DFT code. That relaxed the cell's atoms again at its volume, to 0.003 eV/Å, and found its force constants by perturbation theory, at 300 eV and Γ. They were interpolated to 4×4×4 wavevectors, with the long-ranged forces of the Born charges. A mode's diffusivity sums its couplings to the others by the heat flux, and we gave that sum's delta function a Gaussian's standard deviation of 0.34 meV, which is four spacings of the lower half of the modes. The modes have Bose–Einstein statistics, and the structure is frozen at every temperature. Anharmonicity, the long free paths of sound waves, any electrons' heat and a film's interfaces are left out.", "known_error": "It usually reads low, and it failed its check on changes. For about 35 chalcogenide glasses and films at room temperature, it gave a median of about 0.75 of the measured value, and 0.6 to 1.15 for eight in ten. Most bulk selenides read about 0.7, as did Ge₂Sb₂Te₅, the best-measured film, while one laboratory's films and two Te-rich glasses mostly read high. It followed the changes among bulk Ge–Ga–Se glasses, but among like tellurides it did worse than assuming none. Other temperatures are unchecked, and many such glasses soften or crystallise below 600 K.", "at_300_k_w_per_m_k": 0.136, "along_x_y_and_z_at_300_k_w_per_m_k": [0.139, 0.138, 0.132], "by_temperature_w_per_m_k": {"100 K": 0.125, "150 K": 0.131, "200 K": 0.134, "250 K": 0.135, "300 K": 0.136, "400 K": 0.137, "500 K": 0.137, "600 K": 0.138}}, "dielectric_response": {"method": "Perturbation theory in r²SCAN+rVV10 by our DFT code, on one shifted k-point, with the ions' part from the harmonic modes at Γ. One soft mode can dominate that part in a cell.", "known_error": "These weren't checked against measurements, and defect levels in a quenched cell's gap can inflate them. In 99 chalcogenide cells the electronic constant was a median 6% above that of a method in VASP, and the static one 9%. In this cell, the program warned that the k-points may be too few for this response.", "electronic_dielectric_constant": 9.37, "static_dielectric_constant": 14.1, "mean_born_charges_e": {"As": 1.72, "Se": -0.89, "Te": 0.73}}, "run_times": ["r²SCAN+rVV10 relaxation, perturbation theory with a field and Allen–Feldman sums in our DFT code (98 atoms): 1,156 s on 16 vCPUs (AMD EPYC)."]}